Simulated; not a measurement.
{"formula": "CuFeS2", "space_group": "I-42d", "property": "surface energy and band edges", "of": {"face": "(1 1 0)", "termination": "CuFeS2, with CuFeS2 at 1.86 Å beneath it as cut"}, "method": {"name": "r²SCAN on a slab, with HSE06 for the band edges that are marked so", "program": "dft", "known_error": "Magnets with a gap are untested, and on ten faces of other crystals ionisation energies were on average 0.8 eV too low in r²SCAN and 0.4 eV off in HSE06, and up to 1.7 and 1.1 too low."}, "notes": ["The slab was started in the crystal's magnetic order, and no other was tried at the face.", "The moments are sizes, for each element's outermost atoms, however deep those lie. Each is within a sphere whose radius is about 0.4 of its atom's shortest bond, so a change in that bond at the face changes the value by that alone.", "The cut breaks 5.2 Cu–S (2.28 Å) and 5.2 Fe–S (2.26 Å) bonds per nm², for the two new faces together.", "The slab's atoms weren't shaken in DFT, so any distortion that orders the orbitals at the face may have been missed. In our tests with a U on six faces whose ions have a choice of orbitals, shaking lowered two surface energies, by 12 and 23%.", "The slab is bare and stoichiometric. A learned potential (PET-OMat) chose its cut and starting positions, from which r²SCAN relaxed it, with its middle held. A reconstruction may have been missed.", "The remaining notes are on the crystal's structure and ground state.", "r²SCAN's large moments can open a gap in a chalcogenide or pnictide of Fe, Co or Ni that is really a metal, as FeSe is, though a real gap may also be over twice as wide.", "r²SCAN can choose the wrong magnetic order, or give one to a crystal that really has none."], "caution": "Some of these results are doubtful; see the notes after them.", "values": {"surface_energy_J_per_m2": 0.67, "ionisation_energy_eV": 6.05, "electron_affinity_eV": 5.58, "ionisation_energy_hse06_eV": 6.69, "electron_affinity_hse06_eV": 5.12, "gap_at_face_eV": 0.48, "tensile_surface_stress_averaged_over_directions_N_per_m": 0.0, "outer_atoms_move_out_from_slab_middle_A": {"S": {"least": 0.01, "greatest": 0.22}, "Cu": -0.56, "Fe": -0.87}, "moment_within_spheres_of_topmost_atoms_μB": {"Fe": 3.34}, "their_moment_within_spheres_in_the_crystal_μB": {"Fe": 3.36}}, "structure": {"cell": {"a": 5.262, "c": 10.398}, "sites": [["Cu", "4a", 0, 0, 0], ["Fe", "4b", 0, 0, 0.5], ["S", "8d", 0.2548, 0.25, 0.125]], "relaxed_in": "r²SCAN", "starting_structure": "a measured one from the Crystallography Open Database", "slab": {"atoms": 40, "thickness_A": 18.6, "surface_cell": {"a": 6.39, "b": 6.39, "gamma": 108.8}}}, "ground_state": {"method": "r²SCAN", "program": "dft", "energy_above_hull_meV_per_atom": 0, "magnetic_order": "antiferromagnetic"}, "notes_on_the_results": {"notes": ["Relaxing moves Fe atoms by up to 1.1 Å, so the values are of a face that has rearranged, and may no longer end as it was cut."]}, "run_times": {"this_property": ["The learned potential PET-OMat, first guess at the structure, which DFT may not use (8 atoms): 9 s on 4 vCPUs (Intel Xeon).", "The learned potential PET-OMat, screening and relaxations of candidate slabs, 5 runs (at most 96 atoms): from 28 s (1 face) to 4.3 min (13 faces) on 16 vCPUs (AMD EPYC), summing to 7.5 min.", "r²SCAN single point, 20 runs (spin-polarised): from 17 s (24 atoms, 12 k-points, cell with vacuum) to 6.5 min (48 atoms, 72 k-points, cell with vacuum) on 16 vCPUs (AMD EPYC), summing to 38 min.", "r²SCAN single point, 4 runs (8 atoms, spin-polarised): from 33 s (250 k-points) to 64 s (240 k-points) on 4 vCPUs (AMD EPYC), summing to 3.7 min.", "r²SCAN relaxation in a fixed cell, 9 runs (spin-polarised, cell with vacuum): from 34 s (24 atoms, 20 k-points, 5 steps) to 4.2 min (80 atoms, 10 k-points, 6 steps) on 16 vCPUs (AMD EPYC), summing to 17 min.", "HSE06 single point with band energies (8 atoms, 4×4×4 k-mesh, bands at 1 k-point, spin-polarised): 40 s on 16 vCPUs (AMD EPYC).", "r²SCAN single point with band energies, 2 runs (8 atoms, bands at 1 k-point, spin-polarised): 17 s (4×4×4 k-mesh) and 28 s (128 k-points) on 4 vCPUs (AMD EPYC).", "r²SCAN single point with band energies, 3 runs (spin-polarised, cell with vacuum): from 2.0 min (40 atoms, 25 k-points, bands at 20 k-points) to 6.8 min (80 atoms, 18 k-points, bands at 22 k-points) on 16 vCPUs (AMD EPYC), summing to 11 min.", "HSE06 single point, 4 runs (spin-polarised, cell with vacuum): from 1.7 min (24 atoms, 9 k-points) to 9.6 min (48 atoms, 8 k-points) on 16 vCPUs (AMD EPYC), summing to 21 min.", "Together these used 26 vCPU-hours.", "These runs were for 5 cuts of its faces together."]}}